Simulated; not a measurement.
{"formula": "HfZr2Bi", "space_group": "I-4", "property": "Bader charges", "method": {"name": "r²SCAN, with Bader's analysis of the density", "program": "our DFT code", "known_error": "In our tests on over 100 crystals, our DFT code's and VASP's mean charges of an element differed by 0.01 e in the median, and by about 0.3 e at most, in perchlorates, where our DFT code's match a calculation with all the electrons."}, "notes": ["Sites are numbered by element in the order of the structure's list, and are given only where an element's atoms differ by 0.05 e or more.", "A Bader charge is not an oxidation state: in a salt it's usually smaller, and in an alloy it also counts how the atoms share the space.", "Our own script averages the atoms' charges, and gives any maximum of the density on a bond between two like atoms of a non-metal or metalloid to those atoms.", "Electrons between the atoms, as in an electride, count as an atom's unless the density has a maximum there.", "The values leave out spin–orbit coupling."], "values": {"mean_charges_e": {"Hf": 0.33, "Zr": 0.7, "Bi": -1.74}, "charges_of_unlike_sites_e": {"Zr1": 0.85, "Zr2": 0.56}, "mean_basin_volumes_Å3": {"Hf": 22.6, "Zr": 20.2, "Bi": 32.2}}, "structure": {"cell": {"a": 11.449, "c": 5.813}, "sites": [["Hf", "8g", 0.1845, 0.2141, 0.2309], ["Zr", "8g", 0.0256, 0.6459, 0.9738], ["Zr", "8g", 0.0799, 0.1058, 0.7983], ["Bi", "8g", 0.0346, 0.7111, 0.4719]], "relaxed_in": "r²SCAN", "starting_structure": "a calculated one from the Alexandria database"}, "ground_state": {"method": "r²SCAN", "program": "our DFT code", "energy_above_hull_meV_per_atom": 41, "magnetic_order": "none"}, "run_times": {"this_property": ["Our DFT code, r²SCAN single point with Bader charges (16 atoms, 320 k-points): 31 s on 16 vCPUs (AMD EPYC)."]}}